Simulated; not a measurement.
{"fragment": "Hf(CH3NCH2)(N(CH3)2)3", "formula": "HfC8H23N4", "face": "HfN(100)", "about": "Part of a network of reactions for the thermal atomic layer deposition of HfN on itself. The slab was cut from the crystal at rev-vdW-DF2's lattice (a = 4.529 Å), and is 6.9 Å thick, with its lowest 50% of atoms held and Hf and N outermost. In rev-vdW-DF2 it had the lowest surface energy of 6 endings with the film's own formula, of 6 low-index faces that aren't polar, each in its smallest cell. In rev-vdW-DF2's tests of this slab with Cl, CO and an adatom, a finer k-mesh than the energies' moved an energy of adsorption by up to 0.02 eV (1.1%), a wider cell (where the site was the same) by 0.01 eV (0.6%), and more held layers by 0.07 eV (3.0%), where the percentages are of those energies' mean size. Its low work function can bring the program's warning of density in the vacuum, but 7.5 Å more vacuum moved the energies of NH₃, NH₂ and Br by at most 0.001 eV (0.1% of their binding). Vibrations are taken on a rigid slab, so by the reduced mass the stretch of a bond to one of its N, other than H's, can be a quarter or more too low.", "method": "Plane-wave PAW DFT. rev-vdW-DF2 made the structures and vibrations, from starts that learned potentials proposed, and r²SCAN+rVV10, optB88-vdW and RPBE are single points on those structures. optB88-vdW is close kin to rev-vdW-DF2, so their agreement shows little, and RPBE has no dispersion, so it binds large fragments too weakly. A star marks what is adsorbed. Each fragment is alone in its cell on a clean face, where a film that grows is crowded and rough. Energies are electronic, with no zero-point energy unless they say so. The slab is Hf60N60, with its lowest 60 atoms held, in a cell of 1.54 nm² by 27.5 Å, with a dipole correction. Its k-mesh is 2×2 shifted for structures and 3×3 shifted for energies, which are extrapolated from a Gaussian smearing of 0.2 eV. Each energy had a search for lower electronic states. rev-vdW-DF2's also tested for a magnet, and the other methods have spin only where it found one. Free molecules and solids were relaxed in rev-vdW-DF2 too, in cells and meshes of their own, and each method has one cutoff for them and the slab. Atoms count as bonded within 1.22 times the sum of their covalent radii plus 0.1 Å, and hollows of different stacking aren't told apart. Wavenumbers are with the slab held still, so by the reduced mass the stretch of a bond to one of its atoms is too low, by up to about half where that atom is much the lighter.", "search": "The learned potential PET-MAD relaxed 112 starts, which were made by docking it at random sites. It then tried 96 changes to the lowest. Another learned potential relaxed 144 more starts. DFT relaxed 3 of the proposed structures.", "known_errors": ["Against 9 binding energies of H, O and small molecules on Ru, Rh and Ir, derived from measurements, the mean absolute error was 0.33 eV (29% of the mean size) in rev-vdW-DF2, 0.49 (43%) in r²SCAN+rVV10, 0.33 (29%) in optB88-vdW and 0.29 (25%) in RPBE. In rev-vdW-DF2, all of them were too strong. RPBE's error is mostly that of NH₃ and two alkanes, which it binds too weakly or not at all. In rev-vdW-DF2, 7 differences between them of over 0.2 eV (0.61 on average) were 25% off, and 100% had the right sign. So rev-vdW-DF2 missed our pass mark (0.2 eV and 25%, with differences under 50% off and 85% right in sign). Trends between faces are barely tested. No measured case had a halogen, a precursor or a large ligand, or was on Mo or a compound.", "In all 26 whole reactions that were checked against tabulated enthalpies (of metal halides, carbonyls and RuO₄), all four methods put the way from the gaseous precursor to the film too far uphill, by a mean 1.6 to 1.9 eV a molecule (47% to 57% of the mean size). Their spread doesn't show this error, and how it's shared among the steps is unknown.", "A random 75 early fragments were searched again, about three times as hard and from another seed. In rev-vdW-DF2 that found a state over 0.1 eV lower (3% of a mean formation energy) in 6 of them, by at most 0.8 eV. The larger ones among them had had about 50 to 65 starts on PET-MAD, where later ones have 112."], "first_starts_that_became_something_else_on_PET-MAD": {"Hf(N(CH3)2)3* + CH3NCH2*": 2}, "formation_energy_eV": {"reaction": "Hf(solid) + 8 CH4(g) + 4 NH3(g) → Hf(CH3NCH2)(N(CH3)2)3* + 10.5 H2(g)", "rev-vdW-DF2": 2.24, "r²SCAN+rVV10": 2.36, "optB88-vdW": 1.58, "RPBE": 7.07, "range": "5.49 eV, 166% of their mean size (0.78 eV without RPBE)", "signs": "agree"}, "in_rev-vdW-DF2": {"bonded": "Hf to 4 Hf and 1 N; C to 1 Hf; N to 1 Hf (×3)", "bonds_to_the_slab_Å": {"Hf1–N(s)": [2.34], "Hf1–Hf(s)": [3.2, 3.22, 3.44, 3.47], "C2–Hf(s)": [2.57], "N5–Hf(s)": [2.31], "N23–Hf(s)": [2.36], "N32–Hf(s)": [2.33]}, "own_bonds_Å": {"Hf1–C2": 2.33, "Hf1–N5": 2.2, "C2–N5": 1.48, "N5–C6": 1.46, "Hf1–N14": 2.1, "C10–N14": 1.46, "N14–C15": 1.45, "Hf1–N23": 2.24, "C19–N23": 1.48, "N23–C24": 1.47, "Hf1–N32": 2.26, "C28–N32": 1.46, "N32–C33": 1.48}, "bader_charge_e": -1.0, "bader_charges_e": {"Hf1": 2.22, "C2": -0.27, "N5": -1.21, "C6": 0.33, "C10": 0.34, "N14": -1.15, "C15": 0.35, "C19": 0.29, "N23": -1.21, "C24": 0.33, "C28": 0.33, "N32": -1.21, "C33": 0.28}, "work_function_eV": {"clean": 2.87, "with_it": 2.77}, "d_band_centre_of_the_bonded_atoms_when_clean_eV": 1.44, "largest_move_of_a_slab_atom_Å": 0.17, "wavenumbers_cm-1": "58 64 76 85 95 101 104 118 124 130 145 163 187 193 202 214 220 223 229 247 250 261 273 276 287 310 329 334 352 370 390 411 416 429 466 479 490 496 511 835 892 898 941 1009 1013 1020 1040 1054 1057 1061 1065 1083 1084 1090 1104 1105 1107 1116 1121 1159 1191 1196 1220 1360 1364 1373 1380 1386 1386 1394 1400 1404 1414 1418 1420 1421 1426 1431 1435 1437 1444 1451 1456 1459 1461 2671 2691 2810 2823 2833 2837 2841 2852 2853 2870 2900 2905 2907 2914 2915 2920 2960 2985 3014 3016 3018 3040 3062", "poses_and_their_eV_above_it_on_the_structures_mesh": [["Hf to 4 Hf and 1 N; C to 1 Hf; N to 1 Hf (×3)", 0.0], ["Hf to 4 Hf and 1 N; C to 1 Hf; N to 1 Hf (×2)", 0.06], ["Hf to 4 Hf and 1 N; C to 1 Hf; N to 1 Hf (×3)", 0.13]], "structure_Å": "Hf1 0.00 0.00 2.40; C2 1.13 -2.03 2.34; H3 1.43 -1.98 3.40; H4 1.66 -2.94 1.96; N5 -0.34 -2.17 2.22; C6 -0.93 -3.05 3.24; H7 -0.62 -4.10 3.07; H8 -2.03 -3.02 3.19; H9 -0.61 -2.75 4.26; C10 1.32 -0.16 5.22; H11 1.55 0.68 5.90; H12 2.17 -0.29 4.53; H13 1.27 -1.08 5.85; N14 0.07 0.05 4.50; C15 -0.99 0.13 5.49; H16 -0.81 0.96 6.22; H17 -1.07 -0.80 6.09; H18 -1.97 0.31 5.03; C19 -2.39 2.09 2.88; H20 -1.71 2.84 2.46; H21 -3.43 2.39 2.63; H22 -2.29 2.12 3.98; N23 -2.11 0.75 2.32; C24 -3.20 -0.12 2.75; H25 -3.04 -1.16 2.42; H26 -4.18 0.22 2.32; H27 -3.35 -0.11 3.84; C28 2.96 1.42 2.74; H29 3.64 2.21 2.31; H30 3.35 0.44 2.44; H31 3.05 1.53 3.83; N32 1.58 1.61 2.29; C33 1.10 2.85 2.94; H34 1.79 3.69 2.73; H35 1.03 2.73 4.04; H36 0.11 3.13 2.56; Hf(s) -1.89 0.89 -0.03; Hf(s) 1.29 1.68 -0.02; Hf(s) -1.06 -2.26 0.03; Hf(s) 2.04 -1.46 0.00; N(s) 0.08 -0.26 0.08"}, "run_times": ["a search for a fragment's poses with the learned potential PET-MAD (156 atoms): 1,415 s on 16 vCPUs (Intel Xeon).", "relaxations with a learned potential, and not DFT (156 atoms): 33 s on one shared H100.", "rev-vdW-DF2 relaxation of a slab, 4 runs (120 to 156 atoms): 125 to 2,934 s each on 16 vCPUs (AMD EPYC, Intel Xeon).", "a run of the DFT code that needed more memory, 3 runs (120 to 156 atoms): 345 to 398 s each on 16 vCPUs (AMD EPYC).", "rev-vdW-DF2 single point on a slab, with a search for lower electronic states, 3 runs (120 to 156 atoms): 688 to 2,393 s each on 32 vCPUs (AMD EPYC, Intel Xeon).", "r²SCAN+rVV10 single point on a slab, with a search for lower electronic states, 2 runs (120 to 156 atoms): 679 to 994 s each on 16 vCPUs (AMD EPYC, Intel Xeon).", "optB88-vdW single point on a slab, with a search for lower electronic states, 2 runs (120 to 156 atoms): 308 to 323 s each on 16 vCPUs (AMD EPYC, Intel Xeon).", "RPBE single point on a slab, with a search for lower electronic states, 2 runs (120 to 156 atoms): 226 to 250 s each on 16 vCPUs (Intel Xeon).", "rev-vdW-DF2 single point on a slab, with a search for lower electronic states (120 atoms): 122 s on 16 vCPUs (AMD EPYC).", "rev-vdW-DF2 force constants of an adsorbate by finite differences in the DFT code, 6 runs (156 atoms): 1,947 to 4,336 s each on 16 vCPUs (AMD EPYC, Intel Xeon)."]}